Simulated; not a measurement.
{"formula": "LaPd2ZnAl", "space_group": "I-4m2", "property": "plasma frequency and Fermi velocity", "method": {"name": "r²SCAN", "program": "The DFT code and BoltzTraP2 26.3.1", "known_error": "In our tests on 28 metals, its plasma frequencies missed the measured ones by 13% in the median and were mostly too high, most of all in the magnets Fe and FeSn, at 1.7 and 2.6 times the measured."}, "notes": ["BoltzTraP2 interpolated the bands from 525 irreducible k-points. The sums over the Fermi surface are at 300 K, without spin–orbit coupling. The plasma frequency is Drude's, unscreened. All electrons are taken to have one mean free path λ, which isn't calculated. Correlations that make electrons heavier are left out."], "values": {"plasma_frequency_eV": 5.32, "rms_fermi_velocity_1e5_m_per_s": 6.46, "resistivity_times_mean_free_path_1e-16_ohm_m2": 11.6, "lowest_plasma_frequency_eV": 3.72, "highest_plasma_frequency_eV": 5.96, "resistivity_times_mean_free_path_along_best_axis_1e-16_ohm_m2": 9.34, "resistivity_times_mean_free_path_along_worst_axis_1e-16_ohm_m2": 22.0}, "structure": {"cell": {"a": 4.149, "c": 11.405}, "sites": [["La", "2a", 0, 0, 0], ["Pd", "4e", 0, 0, 0.3794], ["Zn", "2c", 0, 0.5, 0.25], ["Al", "2d", 0, 0.5, 0.75]], "relaxed_in": "r²SCAN", "starting_structure": "a calculated one from the Alexandria database"}, "ground_state": {"method": "r²SCAN", "program": "dft", "energy_above_hull_meV_per_atom": 48, "magnetic_order": "none"}, "notes_on_the_results": {"notes": ["The plasma frequency is 5.96 eV in the ab plane and 3.72 along c, with a root mean square of 5.32. On their own k-mesh, these sums have 0.51 states per eV and atom at the Fermi level.", "The resistivity times λ is 9.34 × 10⁻¹⁶ Ω m² in the ab plane and 22.0 along c, with a harmonic mean of 11.6."]}, "run_times": {"this_property": ["r²SCAN single point with band energies, 4 runs (5 atoms, 512 k-points): from 23 s (bands at 87 k-points) to 46 s (bands at 320 k-points) on 4 vCPUs (Intel Xeon), summing to 2.2 min.", "r²SCAN single point with band energies (5 atoms, 512 k-points, bands at 525 k-points): 17 s on 16 vCPUs (Intel Xeon).", "BoltzTraP2, band interpolation and Boltzmann transport, 3 runs (5 atoms, 5 bands): from 7 s (87 irreducible k-points) to 8 s (525 irreducible k-points) on 4 vCPUs (Intel Xeon), summing to 23 s.", "Together these used 15 vCPU-minutes."]}}